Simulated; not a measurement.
{"formula": "BaCa6O(PO4)4", "space_group": "R-3m", "property": "spin–orbit splittings at the band edges", "method": {"name": "r²SCAN with spin–orbit coupling", "program": "dft", "known_error": "In our tests on 11 semiconductors with no atom heavier than tellurium, r²SCAN's split-off energies were typically 5% under the measured ones (in Carrier and Wei, arXiv:cond-mat/0403409), while its gaps are usually too narrow, and its spin splittings have had only one test against measurement (Sakano et al., arXiv:1205.3005)."}, "notes": ["The bands, and so the gap, were made self-consistent with spin–orbit coupling, with no atom moved.", "The crystal has an inversion, which with time reversal keeps every level twofold, so no band's spins are split.", "The remaining notes are on the crystal's structure and ground state.", "A measured crystal that otherwise matches it is reported with a distortion to a lower symmetry, which the calculated one lacks.", "The gap in r²SCAN is typically 20 to 30% too narrow, by our tests."], "values": {"r²SCAN_gap_without_the_coupling_eV": 5.0, "r²SCAN_gap_with_the_coupling_eV": 4.99, "valence_top_at": "Γ", "conduction_bottom_at": "Γ", "valence_spin_splitting_meV": 0, "valence_spin_splitting_coefficient_α_eV_Å": 0, "conduction_spin_splitting_meV": 0, "conduction_spin_splitting_coefficient_α_eV_Å": 0}, "structure": {"cell": {"a": 7.095, "c": 25.053}, "sites": [["Ba", "3a", 0, 0, 0], ["Ca", "18h", 0.1553, 0.8447, 0.4361], ["P", "6c", 0, 0, 0.1334], ["P", "6c", 0, 0, 0.317], ["O", "3b", 0, 0, 0.5], ["O", "6c", 0, 0, 0.1951], ["O", "6c", 0, 0, 0.3792], ["O", "18h", 0.1173, 0.8827, 0.7048], ["O", "18h", 0.1187, 0.8813, 0.1146]], "relaxed_in": "r²SCAN", "starting_structure": "a calculated one from the Open Quantum Materials Database"}, "ground_state": {"method": "r²SCAN", "program": "dft", "energy_above_hull_meV_per_atom": 0, "magnetic_order": "none"}, "notes_on_the_results": {"notes": ["Without the coupling, neither edge is a threefold level that lies clear of the other bands, so no split-off energy is given."]}, "run_times": {"this_property": ["r²SCAN+SOC single point with band energies (28 atoms, 25 k-points, with a search for the band edges over many further k-points): 25 s on 16 vCPUs (AMD EPYC)."]}}